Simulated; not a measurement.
{"formula": "Tl2FeHfO6", "space_group": "R3", "property": "relaxed structure and formation energy", "method": {"name": "r²SCAN+U (U = 2.5 eV on Fe)", "program": "our DFT code", "known_error": "On oxides and halides with a U in our tests, it missed measured formation enthalpies by 0.03 eV per atom and volumes by 1% on average. Its competing phases and elements may have used any of our builds. Put on one zero, their energies agreed within 0.13 meV per atom in nine of ten, but about one magnetic run in fifty ended in another state."}, "notes": ["A learned potential took the relaxation's first steps, and DFT finished it. No distortion of lower symmetry was looked for, except any that an order of spins or orbitals brings, so the crystal may be unstable against one.", "The values with spin–orbit coupling rest on a further run, with no atom moved and the spins started along c. All the others leave it out. In our tests on six compounds, our DFT code and VASP differed by 0.01 eV per atom on average in the coupling's effect on the formation energy.", "The hull is built from a list of measured and predicted phases of these elements, in the same method. Most of those were relaxed by a learned potential and then loosely by DFT, which in a few left the potential's cell as it was.", "The energies of the metals with a U, and of O₂, F₂ and Cl₂, each have a shift that is fitted to measured formation enthalpies.", "The states at the Fermi level are averaged over about 0.1 eV.", "A label such as Tl1 counts that element's sites, in the structure's order.", "The formation energy is relative to hcp Tl, Fe's fitted energy, hcp Hf and O₂'s fitted energy.", "Our list of phases has no other structure of this formula, so none was compared.", "r²SCAN+U can choose the wrong magnetic order, or give one to a crystal that really has none."], "caution": "Some of these results are doubtful; see the notes after them.", "structure": {"cell": {"a": 5.564, "c": 14.252}, "sites": [["Tl", "3a", 0, 0, 0], ["Tl", "3a", 0, 0, 0.4812], ["Fe", "3a", 0, 0, 0.7239], ["Hf", "3a", 0, 0, 0.2247], ["O", "9b", 0.0571, 0.3418, 0.3002], ["O", "9b", 0.0894, 0.7488, 0.7954]], "relaxed_in": "r²SCAN+U (U = 2.5 eV on Fe)", "before_relaxation": {"source": "a calculated one from the Alexandria database", "space_group": "R3", "cell": {"a": 5.61, "c": 14.421}, "sites": [["Tl", "3a", 0, 0, 0], ["Tl", "3a", 0, 0, 0.4804], ["Fe", "3a", 0, 0, 0.7218], ["Hf", "3a", 0, 0, 0.2231], ["O", "9b", 0.0593, 0.3407, 0.2989], ["O", "9b", 0.0913, 0.7504, 0.7947]]}}, "values": {"formation_energy_eV_per_atom": -1.839, "energy_above_hull_meV_per_atom": 141, "band_gap_eV": 0.0, "states_at_fermi_level_per_eV_per_atom": 0.12, "unenhanced_sommerfeld_coefficient_mJ_per_K2_per_mol_of_atoms": 0.29, "density_g_per_cm3": 9.64, "volume_Å3_per_atom": 12.74, "magnetic_order": "antiferromagnetic", "kind_of_order_is_decided_in_this_method": true, "net_moment_μB_per_formula_unit": 0.0, "formation_energy_with_spin_orbit_eV_per_atom": -1.816, "band_gap_with_spin_orbit_eV": 0.0, "states_at_fermi_level_with_spin_orbit_per_eV_per_atom": 0.12, "dimensions_of_bonding": 3, "is_polar": true, "nearest_neighbours_Å": {"Fe–O": 1.98, "Hf–O": 2.07, "Tl–O": 2.2}, "neighbours": {"Tl1": "6 O (3 at 2.20 and 3 at 2.46 Å)", "Tl2": "6 O (3 at 2.35 and 3 at 2.75 Å) [3 more O at 3.12 Å]", "Fe": "6 O (3 at 1.98 and 3 at 2.12 Å) [FeO₆ octahedron, angles 84 to 96°]", "Hf": "6 O (3 at 2.07 and 3 at 2.13 Å) [HfO₆ octahedron, angles 83 to 95°]", "O1": "1 Hf at 2.07 Å, 1 Fe at 2.12 Å and 2 Tl at 2.20 and 2.75 Å", "O2": "1 Fe at 1.98 Å, 1 Hf at 2.13 Å and 2 Tl at 2.35 and 2.46 Å"}, "shortest_distances_of_other_pairs_Å": {"Tl–Hf": 3.2, "Tl–Fe": 3.31, "Tl–Tl": 3.84, "Fe–Hf": 3.99}, "lowest_mixture_of_other_formulas": [{"formula": "Tl2O3", "space_group": "Ia-3", "share_of_atoms": 0.375, "formation_energy_eV_per_atom": -0.872, "structure_is_from": "the Materials Project"}, {"formula": "HfO2", "space_group": "P2_1/c", "share_of_atoms": 0.3, "formation_energy_eV_per_atom": -3.9, "structure_is_from": "the Materials Project"}, {"formula": "TlFeO2", "space_group": "R32", "share_of_atoms": 0.2, "formation_energy_eV_per_atom": -1.351, "structure_is_from": "our own calculations"}, {"formula": "Fe2O3", "space_group": "R-3c", "share_of_atoms": 0.125, "formation_energy_eV_per_atom": -1.703, "structure_is_from": "the Materials Project"}], "energy_above_that_mixture_meV_per_atom": 141}, "notes_on_the_results": {"notes": ["Through its 6 O, Tl1 shares a face with 1 Hf, edges with 3 Fe, and corners with 6 Tl (Tl–O–Tl 106 to 114°) and 3 Hf. Through its 6 O, Tl2 shares a face with 1 Fe, edges with 3 Hf, and corners with 6 Tl (Tl–O–Tl 106 to 114°) and 3 Fe. Through its 6 O, Fe shares a face with 1 Tl, edges with 3 Tl, and corners with 3 Tl and 6 Hf. Through its 6 O, Hf shares a face with 1 Tl, edges with 3 Tl, and corners with 3 Tl and 6 Fe.", "Occupations of the d shells' natural orbitals, out of 1 for each spin, with U = 2.5 eV on Fe: Fe, majority 1.00 × 3, 0.99 × 2 and minority 0.24 × 2, 0.11 × 2, 0.08.", "The electrons with a U may settle in several states, and this is the lowest that a search found in this cell.", "It has no gap, as the valence and conduction bands overlap, by at least 0.28 eV.", "With spin–orbit coupling it has no gap, as the valence and conduction bands overlap by at least 0.28 eV. Without it there is none, as they overlap by at least 0.28 eV. The two overlaps come from different k-points, so a change in them needn't all be the coupling's.", "The crystal comes out as a metal with its U, which suits insulators: a U favours moments, and an order of charges or orbitals that would open a gap can be missed."]}, "run_times": {"relaxation_and_ground_state": ["The learned potential PET-OMat, first guess at the structure, which DFT may not use (10 atoms): 8 s on 4 vCPUs (AMD EPYC).", "Our DFT code, r²SCAN+U single point, 8 runs: from 7 s (10 atoms, 4×4×4 k-mesh, spin-polarised) to 42 s (10 atoms, 162 k-points, spin-polarised, light settings) on 4 vCPUs, summing to 2.7 min.", "Our DFT code, r²SCAN+U single point, 6 runs (spin-polarised): from 7 s (20 atoms, 81 k-points, light settings) to 40 s (20 atoms, 392 k-points) on 16 vCPUs, summing to 2.9 min.", "Our DFT code, r²SCAN+U search for the lowest filling of the orbitals, 2 runs (spin-polarised, light settings): 7 s (10 atoms, 25 k-points) and 16 s (20 atoms, 16 k-points) on 4 vCPUs.", "Our DFT code, r²SCAN+U relaxation, 2 runs (spin-polarised): 46 s (10 atoms, 7×7×7 k-mesh, 8 steps) and 92 s (20 atoms, 392 k-points, 6 steps) on 16 vCPUs (Intel Xeon).", "Our DFT code, r²SCAN+U single point with band energies, 2 runs (20 atoms, 392 k-points, spin-polarised): 24 s (bands at 18 k-points) and 1.9 min (bands at 148 k-points) on 16 vCPUs.", "Our DFT code, r²SCAN+U single point with density of states (20 atoms, 81 k-points, 648-point k-mesh for the density of states, spin-polarised): 24 s on 16 vCPUs (AMD EPYC).", "Our DFT code, r²SCAN+U+SOC single point with density of states (20 atoms, 81 k-points, 648-point k-mesh for the density of states): 2.1 min on 16 vCPUs (Intel Xeon).", "Our DFT code, r²SCAN+U+SOC single point with band energies (20 atoms, 81 k-points, bands at 12 k-points): 43 s on 16 vCPUs (Intel Xeon).", "Together these used 3.1 vCPU-hours."]}}